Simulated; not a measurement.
{"formula": "SeS", "space_group": "Fddd", "property": "lattice thermal conductivity", "of": {"temperature_K": 300}, "method": {"name": "harmonic phonons by finite displacements in r²SCAN+rVV10", "program": "Our DFT code for the forces and phonopy 4.13 for the interpolation, with our own scripts for the force constants and sums", "known_error": "In our tests of r²SCAN, 11 of 136 crystals with a measured structure had an imaginary mode, and in 7 crystals whose lowest mode was at 20i to 73i cm⁻¹, VASP's lay within 9 cm⁻¹ of it."}, "notes": ["The remaining notes are on the crystal's structure and ground state.", "The gap in r²SCAN+rVV10 is typically 20 to 30% too narrow, by our tests."], "caution": "Some of these results are doubtful; see the notes after them.", "structure": {"origin_choice": 2, "cell": {"a": 5.032, "b": 11.801, "c": 19.114}, "sites": [["Se", "16g", 0.125, 0.125, 0.3066], ["S", "16f", 0.125, 0.2699, 0.125]], "relaxed_in": "r²SCAN+rVV10", "starting_structure": "a calculated one from the Alexandria database"}, "values": {"conductivity_W_per_m_K": null}, "ground_state": {"method": "r²SCAN+rVV10", "program": "our DFT code", "energy_above_hull_meV_per_atom": 134, "magnetic_order": "none"}, "notes_on_the_results": {"notes": ["No conductivity was calculated, since the Boltzmann equation needs every phonon to be real.", "There are imaginary modes at 5 of the 5 wavevectors that were calculated. The lowest calculated mode is 53i cm⁻¹ at Γ. It has 60% of its kinetic energy on S and 40% on Se. S moves furthest. So the crystal would distort at 0 K, unless zero-point motion prevents it. Heat can make such a structure stable, which harmonic phonons can't show.", "The remaining notes are on the crystal's structure and ground state.", "Another structure of this formula, one built by analogy with a form of TeSe, in space group P1, lies 92 meV per atom below the crystal."]}, "run_times": {"this_property": ["Our DFT code, r²SCAN+rVV10 single point (8 atoms, 96 k-points): 14 s on 4 vCPUs (Intel Xeon).", "Our DFT code, r²SCAN+rVV10 single point, 31 runs: from 5 s (8 atoms, 96 k-points) to 19 s (16 atoms, 48 k-points) on 16 vCPUs, summing to 6.4 min.", "Our DFT code, r²SCAN DFPT permittivity and Born charges with their ground state (8 atoms, 80 k-points, further k-points of its own for the field's response): 18 s on 16 vCPUs (Intel Xeon).", "phonopy, phonon spectrum and thermal properties from given force constants (8 atoms): 3 s on 4 vCPUs (AMD EPYC).", "phonopy, phonon density of states from given force constants (8 atoms): 2 s on 4 vCPUs (AMD EPYC).", "Together these used 1.8 vCPU-hours."]}}